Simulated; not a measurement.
{"formula": "Ba5IrBr5", "space_group": "C2/m", "property": "orbital make-up of the electronic states", "method": {"name": "r²SCAN+rVV10, with Löwdin's projections of the states", "program": "our DFT code", "known_error": "In our tests on 61 crystals, our DFT code and VASP agreed within 0.05 eV on a centre and 1 point on a share nine times in ten, but another choice of orbitals often changes a share by 10 to 60% of itself, and typically moves a centre by 0.1 eV, or by 0.3 for an early metal's d and 0.7 for a metal's p."}, "notes": ["Our DFT code projects the states on free atoms' orbitals, made orthogonal by Löwdin's method, and our own script averages over energy, so counts and shares are approximate.", "A shell's centre is the mean energy of the middle 80% of its filled states, over all its element's atoms, and its marks are the means around their 10% and 90% points. Its count includes its share of the bonds, so a formally empty shell has one too.", "Energies are from the valence-band top, and states are counted down to −12 eV, or −17 for Ba 5p and Br 4p. A shell may have gaps between its marks, so its centre is a mean and needn't be a level. Weight in a distant band can pull a mark far out, and the centre too.", "The shares of the highest filled and the lowest empty state are means over any states that are degenerate with them. Those within 0.3 eV can differ, since a flatter band nearby can outweigh that state.", "The rest of the states lies in shells that aren't named, such as most elements' outer s, or in no orbital, as between the atoms. Most metals' empty p shells aren't projected on, so their neighbours' counts and shares take in part of that weight.", "The empty d shell of Ba is projected on for the shares, and not for the counts.", "The d shell of Ba is wide enough to take in part of the neighbours' states, so its weight in the filled states can be too high.", "These states are calculated without spin–orbit coupling, which would split Ba 5p, Br 4p and Ir 5d.", "The remaining notes are on the crystal's structure and ground state.", "r²SCAN+rVV10 can choose the wrong magnetic order, or give one to a crystal that really has none."], "caution": "The crystal's structure or ground state is in some doubt; see the notes after the results.", "values": {"filled_shells": {"Ba 5p": {"electrons_per_atom": 5.9, "centre_eV": -14.75, "lower_mark_eV": -15.1, "upper_mark_eV": -14.4}, "Ir 5d": {"electrons_per_atom": 8.8, "centre_eV": -2.14, "lower_mark_eV": -2.5, "upper_mark_eV": -1.8}, "Br 4p": {"electrons_per_atom": 5.8, "centre_eV": -5.72, "lower_mark_eV": -6.2, "upper_mark_eV": -5.3}}, "shares_within_0.3_eV_of_the_valence_band_top_percent": {"Ba 5d": 68, "Br 4p": 3, "Ir 5d": 2, "the rest": 26}, "shares_within_0.3_eV_of_the_conduction_band_bottom_percent": {"Ba 5d": 71, "Br 4p": 3, "Ir 5d": 2, "the rest": 24}, "shares_of_the_highest_filled_state_percent": {"Ba 5d": 69, "Br 4p": 6, "Ir 5d": 4, "the rest": 21}, "shares_of_the_lowest_empty_state_percent": {"Ba 5d": 70, "Br 4p": 2, "the rest": 28}}, "structure": {"cell": {"a": 15.113, "b": 6.557, "c": 9.282, "beta": 107.27}, "sites": [["Ba", "2a", 0, 0, 0], ["Ba", "4i", 0.3481, 0, 0.6883], ["Ba", "4i", 0.3629, 0, 0.1515], ["Ir", "2b", 0, 0.5, 0], ["Br", "2d", 0, 0.5, 0.5], ["Br", "4i", 0.177, 0, 0.844], ["Br", "4i", 0.1914, 0, 0.3331]], "relaxed_in": "r²SCAN+rVV10", "starting_structure": "a calculated one from the Alexandria database"}, "ground_state": {"method": "r²SCAN+rVV10", "program": "our DFT code", "energy_above_hull_meV_per_atom": 37, "magnetic_order": "antiferromagnetic"}, "notes_on_the_results": {"notes": ["The highest energy at which Ba 5p holds most of the states is −14.20 eV, and the next band begins 7.80 eV above that.", "The remaining notes are on the crystal's structure and ground state.", "In its magnetic order, a distortion shifts atoms by up to 0.01 Å, which is averaged out in the structure that is given.", "In r²SCAN+rVV10, a gap as narrow as this crystal's is often half the real one, or less."]}, "run_times": {"this_property": ["Our DFT code, r²SCAN+rVV10 single point with density of states, 2 runs (22 atoms, 48 k-points, 245-point k-mesh for the density of states, spin-polarised): 5.9 to 6.3 min each on 16 vCPUs.", "Of these, the runs added for the analysis of the shells (methods run: r²SCAN+rVV10) used 1.7 vCPU-hours.", "Of these, the runs added for the analysis of the band edges (methods run: r²SCAN+rVV10) used 94 vCPU-minutes.", "A calculation may also rest on runs that weren't added for it."]}}